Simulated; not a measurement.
{"material": "amorphous SiO₂/largely crystalline HfO₂ with an oxide layer of 75% Al and 25% Ac", "family": "dipole layers between amorphous silica and largely crystalline hafnia", "design": {"dopant": "Ac", "codopant": "Al", "share": 75}, "added_cations_1e14_per_cm2": {"Ac": 1.81, "Al": 5.44}, "method": "Learned potentials made this structure. NEP89 quenched the two films, and PET-MAD relaxed them, and then, with every mass set to 25 u, melted the middle of the stack at 5000 K, held it at 3200 K for 4.5 ps, cooled it to 1400 K in 9 ps and then to 100 K, and relaxed it. r²SCAN at 500 eV (PAW, Γ point, dipole correction) then relaxed it for up to 12 steps, towards 0.12 eV/Å. Atoms tagged 0 stayed where the potentials put them, and those tagged 2 moved as one body. The undoped stacks' and crystalline oxides' values were calculated beforehand in the DFT code, with the same PAW files. A threshold shift is the vacuum step of a blank, which is the same stack with a layer of HfO₂, less this stack's.", "check_against_measurements": "This method missed its check: for six elements, differences between mean shifts were 0.32 V off, where 0.25 was allowed and predicting no change gives 0.44. That supports a large change's direction, and not its size. The other quantities are unchecked. No measured shift was compared for Ac. Measured with Al alone, in other stacks: +40 mV for each 10¹⁴/cm² (Suarez-Segovia et al., IEEE Electron Device Letters), and +0.12 V for 0.56 nm of its oxide (Zheng et al., IEEE Transactions on Electron Devices, 2022).", "limits": "There is no silicon channel, gate metal or fixed charge, and the layer was put at the interface by hand. The potentials have no explicit long-range electrostatics. PET-MAD's energies favour large dipoles more than r²SCAN's do, so it probably exaggerates differences between layers. The slab's free faces can set its gap. The melt's height is fixed by an assumed volume for each oxide, which the added thickness mostly repeats.", "note": "This is one small glass. Its step scatters from glass to glass by 0.6 to 1.2 V, depending on the layer, so only the mean of many is a prediction. A state's shares are as the DFT code divides it among the atoms, and another division would give other shares.", "zero_of_the_shifts": "The blank only adds HfO₂ to HfO₂, which should shift nothing, yet its vacuum step lies 0.26 ± 0.05 V from that of the stack with no layer, for an unknown cause. So the zero of these shifts is unsure by about that much, and those from the blank were mostly more negative than the measured ones. This layer's mean shift is negative from the blank and positive from the stack with no layer, so the calculation doesn't show which way it moves a threshold.", "threshold_shift_of_all_cells_V": {"mean": -0.082, "standard_error": 0.082, "cells": 128, "mean_from_the_stack_with_no_layer": 0.183}, "r2SCAN": {"vacuum_step_hafnia_less_silica_eV": -2.732, "slab_gap_eV": 2.783, "highest_filled_state_shares": {"O": 0.95, "Si": 0.04, "Hf": 0.0, "Ac": 0.01, "Al": 0.0}, "lowest_empty_state_shares": {"O": 0.4, "Si": 0.0, "Hf": 0.6, "Ac": 0.0, "Al": 0.0}, "threshold_shift_V": 1.304, "largest_force_left_eV_per_angstrom": 0.389, "dopants": {"Ac": {"effective_coordination_number": 4.24, "oxygen_bond_angstrom": 2.484, "share_of_its_oxygens_on_Si": 0.89, "share_of_its_oxygens_on_Hf": 0.0}, "Al": {"effective_coordination_number": 4.14, "oxygen_bond_angstrom": 1.812, "share_of_its_oxygens_on_Si": 0.5, "share_of_its_oxygens_on_Hf": 0.59}}, "Si_O_Si_bridges": 38, "oxygens_on_one_Si": 20, "O_O_bonds": 0}, "structure_from_the_learned_potentials": {"cell_angstrom": [10.5, 10.5, 29.0], "elements": "O Si Si Si O O O Si O O O Si Si O Si O Si Si Si O Si O O Si O O O Si Si O O O O O Si O O Si O O Si O O O O Si O O Si O O O O Si O Si O O O Si Si O O Si O O O O O O O O O O O O O O O Hf O O O Hf O O O Hf O O Hf O Hf O O O O Hf O O O Hf O O Hf O O Hf Hf Hf O O O Hf O Hf O O O O O Hf Hf Hf Hf O O O Hf Hf O O Hf O O O Hf Hf Hf O Hf O O O O O O O Ac Al O O O Al Al Ac Al O O Al Al O O O", "tags": "00111100000110111001000110100110001110100111110011010100111110001101111012212111111212121221211121122221122121122121221212122111122212221121222111111111111111111111", "positions_angstrom": [[3.377, 3.662, 6.015], [4.443, 4.417, 6.998], [7.21, 6.624, 9.184], [3.239, 0.029, 11.945], [5.818, 8.531, 14.865], [1.947, 6.883, 12.254], [4.053, 10.207, 8.463], [3.452, 9.07, 7.46], [10.32, 10.194, 5.828], [0.429, 7.787, 7.111], [9.6, 4.135, 7.326], [2.488, 8.653, 16.506], [5.248, 0.287, 9.466], [0.727, 4.237, 5.371], [7.236, 3.594, 15.808], [4.469, 0.324, 10.935], [1.198, 8.124, 11.499], [1.226, 7.245, 8.46], [0.24, 4.218, 8.445], [8.767, 3.984, 16.312], [5.361, 7.169, 6.943], [0.87, 9.965, 8.283], [9.397, 2.346, 5.337], [8.886, 8.838, 12.924], [0.722, 1.299, 10.145], [4.699, 8.564, 6.556], [9.825, 2.28, 14.442], [9.644, 3.925, 5.739], [10.428, 0.563, 8.958], [2.272, 9.358, 11.452], [9.043, 10.426, 9.524], [4.219, 6.012, 6.876], [7.773, 5.666, 7.97], [6.551, 6.678, 5.951], [1.416, 2.369, 11.147], [5.01, 3.415, 11.014], [9.946, 3.729, 9.734], [0.819, 9.331, 6.783], [4.656, 0.467, 15.978], [2.749, 7.837, 8.298], [1.814, 3.294, 6.217], [8.259, 7.836, 9.466], [2.465, 1.491, 12.086], [3.278, 8.202, 15.193], [4.401, 6.788, 13.288], [3.267, 5.94, 12.365], [6.019, 4.172, 6.606], [0.948, 5.666, 8.556], [7.944, 9.323, 10.046], [5.973, 1.666, 9.125], [9.992, 1.498, 7.705], [10.426, 8.599, 12.374], [1.41, 1.772, 5.807], [3.833, 4.134, 10.137], [2.364, 9.515, 6.332], [7.235, 5.285, 6.461], [6.234, 0.758, 13.466], [2.383, 3.418, 10.398], [0.787, 7.763, 9.966], [9.596, 3.243, 13.111], [4.606, 7.377, 14.765], [4.112, 3.984, 8.523], [5.928, 7.349, 8.471], [10.37, 1.303, 6.123], [6.994, 5.56, 10.346], [0.395, 3.054, 12.181], [1.483, 3.366, 7.815], [7.987, 9.279, 11.641], [6.454, 9.704, 9.595], [8.243, 2.495, 12.511], [3.715, 5.639, 10.8], [8.346, 4.826, 5.344], [8.506, 6.753, 20.038], [3.321, 5.336, 21.845], [10.32, 0.086, 21.842], [10.017, 9.839, 18.283], [6.82, 7.864, 21.655], [8.143, 6.598, 15.991], [3.503, 6.648, 18.172], [3.381, 8.052, 19.603], [5.092, 6.652, 20.0], [5.194, 3.94, 19.598], [2.064, 2.42, 15.611], [10.321, 3.862, 23.231], [3.212, 1.324, 17.973], [8.569, 2.569, 23.602], [8.538, 3.95, 19.186], [1.57, 1.199, 22.125], [1.572, 9.204, 19.708], [5.07, 7.821, 23.61], [3.321, 3.861, 23.228], [10.172, 6.679, 18.237], [5.072, 1.198, 22.125], [6.479, 8.897, 17.59], [1.597, 6.748, 19.989], [5.085, 9.252, 19.729], [3.319, 2.61, 21.641], [0.204, 2.885, 16.112], [5.071, 1.447, 19.797], [1.574, 5.009, 23.662], [3.32, 0.083, 21.839], [8.57, 6.454, 22.142], [1.57, 2.568, 23.596], [7.046, 0.986, 18.201], [1.655, 5.743, 18.233], [8.571, 10.265, 23.659], [10.321, 5.338, 21.849], [6.765, 7.894, 19.562], [10.319, 9.118, 23.238], [1.371, 0.167, 18.412], [1.51, 7.512, 16.982], [5.07, 2.568, 23.597], [10.313, 2.614, 21.644], [8.7, 5.486, 17.746], [5.071, 5.008, 23.66], [10.132, 8.135, 19.604], [10.311, 7.865, 21.656], [8.568, 7.822, 23.617], [1.576, 4.056, 19.743], [6.819, 2.612, 21.642], [1.822, 10.188, 16.315], [8.57, 1.202, 22.127], [6.837, 2.691, 19.425], [5.073, 6.45, 22.138], [6.822, 3.861, 23.23], [8.278, 9.239, 19.818], [3.443, 9.187, 17.792], [1.508, 1.508, 19.952], [5.181, 0.015, 18.135], [3.32, 9.117, 23.234], [6.822, 5.337, 21.847], [1.572, 10.264, 23.656], [10.391, 2.998, 19.517], [5.069, 10.264, 23.657], [1.568, 7.822, 23.609], [8.572, 5.01, 23.663], [5.016, 5.327, 18.118], [3.315, 2.871, 19.448], [6.821, 9.116, 23.236], [0.291, 4.369, 17.533], [1.571, 6.451, 22.139], [6.821, 0.084, 21.842], [3.318, 7.862, 21.654], [6.833, 6.427, 18.067], [9.405, 4.767, 13.581], [0.052, 1.791, 17.798], [6.856, 4.638, 14.605], [3.276, 4.211, 17.89], [4.68, 2.8, 13.189], [8.231, 5.89, 14.275], [5.187, 6.486, 16.03], [8.724, 1.518, 19.979], [7.258, 2.089, 15.31], [7.911, 1.187, 13.857], [6.662, 7.545, 16.404], [7.528, 3.294, 9.967], [5.254, 10.208, 14.414], [8.326, 7.431, 13.489], [3.176, 4.549, 13.16], [8.522, 0.163, 18.835], [3.002, 1.082, 16.163], [3.78, 10.368, 13.466], [6.39, 3.825, 17.252], [8.769, 10.137, 13.903]]}, "structure_after_r2SCAN": {"cell_angstrom": [10.5, 10.5, 29.0], "elements": "O Si Si Si O O O Si O O O Si Si O Si O Si Si Si O Si O O Si O O O Si Si O O O O O Si O O Si O O Si O O O O Si O O Si O O O O Si O Si O O O Si Si O O Si O O O O O O O O O O O O O O O Hf O O O Hf O O O Hf O O Hf O Hf O O O O Hf O O O Hf O O Hf O O Hf Hf Hf O O O Hf O Hf O O O O O Hf Hf Hf Hf O O O Hf Hf O O Hf O O O Hf Hf Hf O Hf O O O O O O O Ac Al O O O Al Al Ac Al O O Al Al O O O", "tags": "00111100000110111001000110100110001110100111110011010100111110001101111012212111111212121221211121122221122121122121221212122111122212221121222111111111111111111111", "positions_angstrom": [[3.377, 3.662, 6.015], [4.443, 4.417, 6.998], [7.215, 6.645, 9.181], [3.195, 0.094, 11.955], [5.923, 8.479, 14.513], [1.957, 6.847, 12.229], [4.053, 10.207, 8.463], [3.452, 9.07, 7.46], [10.32, 10.194, 5.828], [0.429, 7.787, 7.111], [9.6, 4.135, 7.326], [2.528, 8.516, 16.031], [5.219, 0.253, 9.486], [0.727, 4.237, 5.371], [7.273, 3.476, 15.534], [4.458, 0.221, 10.979], [1.212, 8.1, 11.505], [1.226, 7.245, 8.46], [0.24, 4.218, 8.445], [8.764, 3.829, 16.072], [5.361, 7.169, 6.943], [0.87, 9.965, 8.283], [9.397, 2.346, 5.337], [8.865, 8.744, 12.828], [0.735, 1.263, 10.144], [4.699, 8.564, 6.556], [9.706, 2.073, 14.161], [9.644, 3.925, 5.739], [10.428, 0.563, 8.958], [2.27, 9.35, 11.606], [9.027, 10.454, 9.494], [4.219, 6.012, 6.876], [7.773, 5.666, 7.97], [6.551, 6.678, 5.951], [1.435, 2.385, 11.065], [5.053, 3.484, 10.943], [9.993, 3.705, 9.747], [0.819, 9.331, 6.783], [4.824, 0.365, 15.686], [2.749, 7.837, 8.298], [1.814, 3.294, 6.217], [8.284, 7.86, 9.395], [2.466, 1.533, 12.019], [3.386, 8.122, 14.748], [4.566, 6.808, 12.878], [3.299, 5.936, 12.2], [6.019, 4.172, 6.606], [0.948, 5.666, 8.556], [7.944, 9.335, 9.979], [5.884, 1.643, 9.127], [9.992, 1.498, 7.705], [10.427, 8.528, 12.379], [1.41, 1.772, 5.807], [3.833, 4.136, 10.095], [2.364, 9.515, 6.332], [7.235, 5.285, 6.461], [6.323, 0.651, 13.103], [2.398, 3.419, 10.332], [0.807, 7.792, 9.969], [9.56, 3.149, 12.874], [4.734, 7.321, 14.37], [4.112, 3.984, 8.523], [5.928, 7.349, 8.471], [10.37, 1.303, 6.123], [7.012, 5.614, 10.366], [0.459, 3.063, 12.131], [1.483, 3.366, 7.815], [8.024, 9.304, 11.571], [6.439, 9.69, 9.582], [8.234, 2.447, 12.231], [3.65, 5.664, 10.631], [8.346, 4.826, 5.344], [8.549, 6.681, 19.551], [3.365, 5.288, 21.363], [10.363, 0.037, 21.36], [10.067, 9.805, 17.791], [6.863, 7.815, 21.173], [8.234, 6.513, 15.672], [3.561, 6.578, 17.713], [3.41, 7.992, 19.124], [5.134, 6.588, 19.546], [5.201, 3.869, 19.201], [2.1, 2.222, 15.154], [10.364, 3.814, 22.749], [3.262, 1.219, 17.466], [8.612, 2.52, 23.12], [8.592, 3.888, 18.81], [1.614, 1.15, 21.643], [1.612, 9.16, 19.191], [5.113, 7.772, 23.129], [3.365, 3.812, 22.746], [10.268, 6.648, 17.825], [5.116, 1.149, 21.643], [6.541, 8.816, 17.184], [1.671, 6.688, 19.531], [5.102, 9.176, 19.29], [3.362, 2.561, 21.16], [0.308, 2.843, 15.642], [5.092, 1.392, 19.343], [1.618, 4.96, 23.18], [3.364, 0.034, 21.357], [8.614, 6.406, 21.66], [1.613, 2.52, 23.114], [7.068, 0.914, 17.77], [1.717, 5.675, 17.761], [8.614, 10.216, 23.177], [10.365, 5.29, 21.368], [6.8, 7.848, 19.091], [10.363, 9.069, 22.756], [1.454, 0.134, 17.86], [1.572, 7.343, 16.456], [5.114, 2.519, 23.115], [10.356, 2.565, 21.162], [8.782, 5.451, 17.406], [5.114, 4.959, 23.179], [10.196, 8.137, 19.127], [10.355, 7.816, 21.174], [8.611, 7.773, 23.135], [1.61, 3.978, 19.263], [6.863, 2.563, 21.16], [1.854, 10.02, 15.789], [8.613, 1.153, 21.646], [6.869, 2.65, 18.93], [5.116, 6.401, 21.657], [6.865, 3.812, 22.748], [8.338, 9.181, 19.348], [3.458, 9.087, 17.319], [1.555, 1.427, 19.475], [5.186, -0.02, 17.708], [3.364, 9.068, 22.752], [6.866, 5.288, 21.365], [1.615, 10.215, 23.174], [10.439, 2.917, 19.047], [5.113, 10.215, 23.175], [1.611, 7.773, 23.127], [8.616, 4.961, 23.181], [5.055, 5.255, 17.735], [3.347, 2.765, 18.934], [6.864, 9.067, 22.755], [0.357, 4.356, 17.02], [1.614, 6.402, 21.657], [6.865, 0.035, 21.36], [3.362, 7.813, 21.172], [6.869, 6.329, 17.661], [9.466, 4.631, 13.495], [0.145, 1.759, 17.314], [6.881, 4.539, 14.342], [3.332, 4.132, 17.418], [4.953, 2.925, 13.128], [8.248, 5.774, 14.003], [5.284, 6.41, 15.62], [8.786, 1.436, 19.499], [7.162, 2.006, 14.974], [7.979, 1.079, 13.61], [6.745, 7.476, 16.013], [7.493, 3.343, 9.69], [5.411, 10.166, 14.132], [8.262, 7.298, 13.221], [3.284, 4.602, 13.082], [8.561, 0.095, 18.34], [3.081, 0.788, 15.35], [3.71, 10.614, 13.571], [6.382, 3.664, 16.949], [8.707, 9.972, 13.891]]}, "run_times": ["melt and quench of 2 cells with the learned potential PET-MAD, 64 runs (164 atoms): 2,962 to 7,570 s each on 4 vCPUs (AMD EPYC).", "r²SCAN relaxation, 128 runs (164 atoms): 256 to 1,338 s each on 16 vCPUs (AMD EPYC, Intel Xeon).", "HSE06 single point, 4 runs (164 atoms): 573 to 1,251 s each on 16 vCPUs (AMD EPYC, Intel Xeon)."]}